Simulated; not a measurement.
{"formula": "Ti6Pd5Pt", "space_group": "Cmmm", "property": "plasma frequency and Fermi velocity", "method": {"name": "r²SCAN", "program": "The DFT code and BoltzTraP2 26.3.1", "known_error": "In our tests on 28 metals, its plasma frequencies missed the measured ones by 13% in the median and were mostly too high, most of all in the magnets Fe and FeSn, at 1.7 and 2.6 times the measured."}, "notes": ["The sums over the Fermi surface are at 300 K, without spin–orbit coupling. The plasma frequency is Drude's, unscreened. All electrons are taken to have one mean free path λ, which isn't calculated. Correlations that make electrons heavier are left out.", "These are the figures of the magnetic order that is given, and can change much with that order.", "The remaining notes are on the crystal's structure and ground state.", "r²SCAN can give a metal moments that are too large, or that the real one lacks, and can choose the wrong order."], "caution": "Some of these results are doubtful; see the notes after them.", "structure": {"cell": {"a": 4.007, "b": 12.02, "c": 7.683}, "sites": [["Ti", "4k", 0, 0, 0.2518], ["Ti", "8n", 0, 0.3339, 0.2504], ["Pd", "2b", 0.5, 0, 0], ["Pd", "4i", 0, 0.1666, 0], ["Pd", "4j", 0, 0.1675, 0.5], ["Pt", "2c", 0.5, 0, 0.5]], "relaxed_in": "r²SCAN", "starting_structure": "a calculated one from the Alexandria database"}, "values": {"plasma_frequency_eV": 4.7, "rms_fermi_velocity_1e5_m_per_s": 4.04, "resistivity_times_mean_free_path_1e-16_ohm_m2": 9.52, "lowest_plasma_frequency_eV": 4.36, "highest_plasma_frequency_eV": 5.32, "resistivity_times_mean_free_path_along_best_axis_1e-16_ohm_m2": 7.77, "resistivity_times_mean_free_path_along_worst_axis_1e-16_ohm_m2": 10.7}, "ground_state": {"method": "r²SCAN", "program": "dft", "energy_above_hull_meV_per_atom": 26, "magnetic_order": "antiferromagnetic"}, "notes_on_the_results": {"notes": ["The plasma frequency is 5.32 eV along c, 4.37 along a and 4.36 along b, with a root mean square of 4.70. On their own k-mesh, these sums have 0.80 states per eV and atom at the Fermi level.", "The resistivity times λ is 7.77 × 10⁻¹⁶ Ω m² along c, 10.7 along a and 10.7 along b, with a harmonic mean of 9.52.", "These figures aren't quite converged: between the two densest k-meshes that were used, the lowest, the middle and the highest plasma frequency differ by 0.16, 0.21 and 0.08 eV, and their root mean square by 3%.", "A check of the slopes at some points suggests that the interpolation makes the plasma frequency about 4% too low."]}, "run_times": {"this_property": ["r²SCAN single point with band energies, 43 runs (12 atoms, 480 k-points, spin-polarised): from 67 s (bands at 439 k-points) to 3.2 min (bands at 438 k-points) on 16 vCPUs, summing to 76 min.", "BoltzTraP2, band interpolation and Boltzmann transport, 4 runs (12 atoms): from 5 s (22 bands, 81 irreducible k-points) to 17 s (24 bands, 1,254 irreducible k-points) on 4 vCPUs (AMD EPYC), summing to 37 s.", "BoltzTraP2, band interpolation and Boltzmann transport, 2 runs (12 atoms, 24 bands): 47 s (3,474 irreducible k-points) and 6.7 min (10,080 irreducible k-points) on 32 vCPUs.", "Together these used 24 vCPU-hours."]}}